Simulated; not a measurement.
{"property": "formation energy and charge levels of a defect in a 2D semiconductor or insulator", "host": "monolayer ZrNCl (β)", "formula": "ZrNCl", "defect": "Se on a site of Cl", "symbol": "Se_Cl", "series": ["Atoms on a site of Cl, in monolayer ZrNCl, with what is put in changing", "Monolayers with Se on the site of an anion, with the host changing"], "method": "Plane-wave PAW DFT in our DFT code, on a free-standing monolayer that repeats only in its plane, with no symmetry and no vibrations. r²SCAN+rVV10 made 55 rough relaxations in a cell of 72 sites at one k-point, from different sites, remade bonds, random moves and net spins, and from the lowest neutral shapes among 120 relaxations in a learned potential. The search had no starts from the learned potential PET-MAD. In 3,051 other cases its starts gave a neutral form over 0.1 eV (4% of a typical gap) below the other first starts' in 1.0%, and such a form of another defect in 2.4%. That test covered only neutral states. r²SCAN+rVV10 relaxed the lowest few at each charge in the main cell of 162 sites at Γ, and HSE06, which has no dispersion here, relaxed the lowest few of those, and each charge's shape at the next. r²SCAN+rVV10 also tried HSE06's lowest. rev-vdW-DF2 relaxed only r²SCAN+rVV10's lowest, or failing that HSE06's. Each of these three functionals has its own lattice, which is held. Forces were brought under 0.025 eV/Å. The charges from −2 to +2 were tried. The screened hybrid is a single point on HSE06's structure. It is r²SCAN with a share of exact exchange that follows the sheet's calculated screening, from 16% at short range to 100% at long range. Spin–orbit coupling is only in the values that name it, which are single points with any moment along the normal. Each listed charge's lowest state in the main cell was tested by our DFT code's search for lower electronic states. A charged cell is corrected to a lone defect by our own form of the dielectric-slab correction (after Komsa and others, Phys. Rev. X 4, 031044), with r²SCAN+rVV10's static polarisabilities and the far atoms' potentials.", "lab_check_and_known_error": "This kind missed its lab check for levels, sites and ionisation energies, and passed it for the type of doping. The levels were measured by tunnelling in Mo and W dichalcogenides on substrates, while these sheets are free, and are themselves uncertain by 0.1 to 0.35 eV. With spin–orbit shifts added, HSE06's one-electron levels missed 21 measured depths by 0.30 eV on average (14% of the gap, against a mark of 10%), mostly by being shallower, and ordered 87% of clearly different pairs rightly. Its charge transition levels missed 12 by 0.29 eV (15%), the screened hybrid's by 0.27 (14%), and both ordered only 55% rightly. HSE06 had the measured type of doping in 24 of 26 cases, and the site, shape or spin in 10 of 14, some of them measured on thicker crystals, and two hosts' ionisation energies missed by 3% on average. Before doubtful measurements were set aside those were 25 of 29, 10 of 15 and, for three hosts, 6%. No formation energy was checked against a measurement. In r²SCAN+rVV10, and mostly in Mo and W dichalcogenides, a cell about twice as large moved formation energies and levels by 0.02 eV on average (under 1% of the mean energy or gap), though a shallow carrier's can move by 0.2. In that functional VASP repeated 49 formation energies to 0.02 eV on average (0.7% of their mean size), and 99 levels to under 0.01 eV (0.3% of the gap). In 59 cases from across this kind, a search with three times the starts found an HSE06 state that was over 0.1 eV lower (4% of a typical gap) at 10 of 195 charges, by up to 0.85 eV, though at none in a Mo or W dichalcogenide.", "definitions": "A defect counts as named while its guests stay near their sites and no other atom leaves its own by most of a bond. Other defects of the same atoms, such as swaps, weren't searched in full. Charge transition levels are thermodynamic, between the lowest shapes and spins found at each charge, and include the weakly screened energy of charging a sheet in vacuum. Of the band gaps, only the screened hybrid's and G₀W₀'s have that energy too, so a level just beyond another method's edge (a negative depth) can be inside a free sheet's gap. The screened hybrid's depths can be a few tenths of an eV too large, as its gap is mostly wider than G₀W₀'s and lacks spin–orbit coupling. A substrate or a dielectric would narrow the gap, and make donors and acceptors shallower. A carrier spreads over the cell if its mean weight on the outer half of the atoms is over 60% of that on all. A charge that is only such a carrier isn't counted, and a method that doesn't hold a charge has no value for its levels. A defect that is positive at mid-gap acts as a donor, and one that is negative as an acceptor, while a neutral one may still be a deep trap. There two charges are given where a level lies within 0.1 eV, and a neutral defect's spread carrier counts as given up. The screening length is 2π times the in-plane polarisability. One-electron levels are Kohn–Sham eigenvalues above that method's valence band, aligned by the far atoms with no charge correction. They're among the ten bands on either side of the last filled one, less those that spread over the cell. Without spin or spin–orbit coupling each holds two electrons. HSE06's solid reservoirs have r²SCAN+rVV10's cells, which are scaled to its own minimum unless they hold layers, chains or molecules. In a limit that is rich in one of the host's elements, the monolayer sets the other's, and no further compound is considered. A method in which the monolayer is unstable against its elements has no such limits. Heights count from the bent sheet, and nearest atoms are in Å from the defect's middle, with z along the normal. Moments are Hirshfeld's. A small v is a vacancy.", "notes": ["At the charge -2, r²SCAN+rVV10 didn't hold a further electron at the defect.", "In the screened hybrid the charge +2 isn't listed as stable, since it's the lowest only at Fermi levels where the perfect sheet itself traps carriers, or within 0.05 eV of those."], "host_values": {"lattice_constants_Å": {"HSE06": [3.604], "r²SCAN+rVV10": [3.604], "rev-vdW-DF2": [3.609]}, "bonds_in_HSE06_Å": {"Zr–N": [2.13, 2.15], "Zr–Cl": [2.75]}, "band_gap_eV": {"HSE06": 2.89, "screened hybrid": 3.88, "r²SCAN+rVV10": 2.19, "rev-vdW-DF2": 1.91, "r²SCAN+rVV10 with spin–orbit coupling": 2.19, "G₀W₀ from r²SCAN, on HSE06's structure": 3.54}, "valence_band_from_the_vacuum_eV": {"HSE06": -7.43, "screened hybrid": -7.97, "r²SCAN+rVV10": -6.95, "rev-vdW-DF2": -6.88, "r²SCAN+rVV10 with spin–orbit coupling": -6.95}, "static_screening_length_in_r²SCAN+rVV10_Å": 63.2, "carriers_trapped_by_the_perfect_sheet": {"about": "In the same cells and methods, the sheet with no defect was searched for a pair of holes or of electrons that traps itself, from joined atoms and broken bonds, and in HSE06 for a single carrier, from a few distortions. A positive depth means that they are lower trapped than in the band, and a negative one that the state is metastable. No barrier to trapping was calculated, and none of this was checked against a measurement.", "states": [{"carriers": "two holes", "structure_in_HSE06": "Of the host's atoms, these have drawn together: N–N from 2.69 to 1.55 Å.", "transition": "(+2/0)", "above_the_valence_band_eV": {"HSE06": -0.13, "screened hybrid": 0.3, "r²SCAN+rVV10": -0.67}}]}, "formation_energy_eV_per_formula_unit": {"HSE06": -5.98, "r²SCAN+rVV10": -6.49, "rev-vdW-DF2": -5.94}}, "formation_energy_when_neutral_eV": {"from solid Se (P3_121) and Cl₂ gas": {"HSE06": 2.84, "r²SCAN+rVV10": 3.1, "rev-vdW-DF2": 2.97}}, "charge_with_the_Fermi_level_at_mid_gap": {"HSE06": "-1", "screened hybrid": "-1", "r²SCAN+rVV10": "-1", "rev-vdW-DF2": "-1"}, "charges_stable_within_the_gap": {"HSE06": [1, 0, -1], "screened hybrid": [1, 0, -1]}, "charge_transition_levels": [{"transition": "(+2/+1)", "from_the_vacuum_eV": {"HSE06": -7.86, "screened hybrid": -7.92, "r²SCAN+rVV10": -7.78, "rev-vdW-DF2": -7.72, "r²SCAN+rVV10 with spin–orbit coupling": -7.77}, "above_the_valence_band_eV": {"HSE06": -0.43, "screened hybrid": 0.05, "r²SCAN+rVV10": -0.83, "rev-vdW-DF2": -0.85, "r²SCAN+rVV10 with spin–orbit coupling": -0.83}, "below_the_conduction_band_eV": {"HSE06": 3.32, "screened hybrid": 3.83, "r²SCAN+rVV10": 3.02, "rev-vdW-DF2": 2.76, "r²SCAN+rVV10 with spin–orbit coupling": 3.02}, "notes_on_the_results": {"caution": ["In HSE06 and the screened hybrid the perfect sheet's own level for trapped holes is deeper than this one or within 0.2 eV of it, so in this step the defect holds them little better, if at all."]}}, {"transition": "(+1/0)", "from_the_vacuum_eV": {"HSE06": -6.41, "screened hybrid": -6.58, "r²SCAN+rVV10": -6.57, "rev-vdW-DF2": -6.58, "r²SCAN+rVV10 with spin–orbit coupling": -6.58}, "above_the_valence_band_eV": {"HSE06": 1.02, "screened hybrid": 1.39, "r²SCAN+rVV10": 0.38, "rev-vdW-DF2": 0.3, "r²SCAN+rVV10 with spin–orbit coupling": 0.37}, "below_the_conduction_band_eV": {"HSE06": 1.87, "screened hybrid": 2.49, "r²SCAN+rVV10": 1.82, "rev-vdW-DF2": 1.61, "r²SCAN+rVV10 with spin–orbit coupling": 1.83}}, {"transition": "(0/-1)", "from_the_vacuum_eV": {"HSE06": -6.19, "screened hybrid": -6.25, "r²SCAN+rVV10": -6.2, "rev-vdW-DF2": -6.23, "r²SCAN+rVV10 with spin–orbit coupling": -6.19}, "above_the_valence_band_eV": {"HSE06": 1.24, "screened hybrid": 1.72, "r²SCAN+rVV10": 0.75, "rev-vdW-DF2": 0.65, "r²SCAN+rVV10 with spin–orbit coupling": 0.76}, "below_the_conduction_band_eV": {"HSE06": 1.66, "screened hybrid": 2.16, "r²SCAN+rVV10": 1.45, "rev-vdW-DF2": 1.26, "r²SCAN+rVV10 with spin–orbit coupling": 1.43}}], "agreement_of_the_methods": "HSE06, r²SCAN+rVV10 and rev-vdW-DF2 agree on the sign of the formation energy from the elements, and span 0.26 eV, or 8% of the largest. HSE06, screened hybrid, r²SCAN+rVV10 and rev-vdW-DF2 agree on its charge at mid-gap. From the vacuum, the 4 functionals' (+2/+1) levels span 0.20 eV, or 7% of HSE06's gap. From the vacuum, the 4 functionals' (+1/0) levels span 0.17 eV, or 6% of HSE06's gap. From the vacuum, the 4 functionals' (0/-1) levels span 0.06 eV, or 2% of HSE06's gap.", "states": [{"charge": 2, "method": "HSE06", "net_spin_μB": 1, "structure": "One Se lies 0.07 Å outwards and 0.78 Å sideways from a site of Cl, with 1 N at 1.86 Å and 3 Zr at 2.74 (×2) and 3.51 Å. From it, that site's other neighbours are 2 N at 3.43 Å. Of the host's atoms, these have drawn apart: N–Zr from 2.15 to 3.17 Å.", "largest_moments_μB": ["Se 0.54", "N 0.20"], "Bader_charges_e": ["Se +0.23"], "one_electron_levels_in_the_gap_eV": {"HSE06": ["0.90: down, empty, 50% on Se, 32% on N, 12% on Zr, 6% on Cl"], "r²SCAN+rVV10 with spin–orbit coupling": ["0.10: empty"]}, "charge_correction_eV": 3.55, "nearest_atoms": ["Se 0.00 0.00 3.23", "N 0.82 -0.47 1.64", "Zr -0.81 -1.85 1.37", "Zr 1.20 1.62 1.37", "Zr -2.53 1.46 1.30", "N -0.67 2.46 0.94", "N -2.47 -0.65 0.94", "Cl 1.16 -2.94 3.20", "Cl 3.12 0.47 3.20", "Cl -2.47 3.48 3.12", "Cl -4.24 0.40 3.12", "Cl 1.16 3.58 3.14", "Cl -2.52 -2.80 3.14", "Zr 2.95 -1.70 1.47"]}, {"charge": 1, "method": "HSE06", "net_spin_μB": 0, "structure": "One Se lies 0.75 Å sideways from a site of Cl, with 1 N at 1.99 Å and 3 Zr at 2.67 (×2) and 3.38 Å. From it, that site's other neighbours are 2 N at 3.43 Å. Of the host's atoms, these have drawn apart: N–Zr from 2.15 to 2.97 Å.", "Bader_charges_e": ["Se -0.21"], "one_electron_levels_in_the_gap_eV": {"HSE06": ["0.03: filled, 40% on Se, 39% on N, 12% on Zr, 9% on Cl"], "r²SCAN+rVV10 with spin–orbit coupling": []}, "charge_correction_eV": 0.89, "nearest_atoms": ["Se 0.00 0.00 3.15", "N 0.96 -0.56 1.50", "Zr -0.77 -1.80 1.35", "Zr 1.18 1.57 1.35", "Zr -2.45 1.41 1.30", "N -0.65 2.48 0.87", "N -2.47 -0.68 0.87", "Cl 1.20 -2.98 3.21", "Cl 3.18 0.45 3.21", "Cl -2.42 3.46 3.11", "Cl -4.21 0.36 3.11", "Cl 1.17 3.55 3.12", "Cl -2.49 -2.79 3.12", "Zr 2.94 -1.70 1.49"], "next_states_found": [{"higher_by_eV": {"HSE06": 0.92}, "net_spin_μB": 2, "structure": "One Se lies 0.23 Å outwards and 0.32 Å sideways from a site of Cl, with 3 Zr at 2.86 (×2) and 3.23 Å. From it, that site's other neighbours are 3 N at 2.91, 3.29 and 3.31 Å."}]}, {"charge": 0, "method": "HSE06", "net_spin_μB": 1, "structure": "One Se lies 0.26 Å outwards and 0.20 Å sideways from a site of Cl, with 3 Zr at 2.85 (×2) and 3.10 Å. From it, that site's other neighbours are 3 N at 3.10 and 3.34 (×2) Å.", "largest_moments_μB": ["Se 0.74"], "Bader_charges_e": ["Se -0.59"], "one_electron_levels_in_the_gap_eV": {"HSE06": ["0.00: down, filled, 48% on Se, 27% on N, 14% on Cl, 11% on Zr", "0.12: down, filled, 57% on N, 21% on Se, 13% on Cl, 10% on Zr", "1.56: down, empty, 67% on Se, 12% on Zr, 11% on N, 9% on Cl"], "r²SCAN+rVV10 with spin–orbit coupling": ["0.07: filled", "0.68: empty"]}, "nearest_atoms": ["Se 0.00 0.00 3.37", "Zr -0.19 -1.98 1.32", "Zr 1.62 1.16 1.32", "Zr -1.98 1.14 1.28", "N 1.62 -0.93 0.89", "N -1.99 -0.93 0.85", "N -0.18 2.19 0.85", "Cl 1.63 -3.04 3.12", "Cl 3.45 0.11 3.12", "Cl -3.75 0.10 3.11", "Cl -1.96 3.20 3.11", "Cl 1.64 3.26 3.10", "Cl -2.00 -3.05 3.10"], "next_states_found": [{"higher_by_eV": {"HSE06": 1.5}, "net_spin_μB": 1, "structure": "One Se lies 0.75 Å sideways from a site of Cl, with 1 N at 1.99 Å and 3 Zr at 2.67 (×2) and 3.39 Å. From it, that site's other neighbours are 2 N at 3.43 Å. Of the host's atoms, these have drawn apart: N–Zr from 2.15 to 2.97 Å."}]}, {"charge": -1, "method": "HSE06", "net_spin_μB": 0, "structure": "One Se lies 0.08 Å outwards from a site of Cl, with 3 Zr at 2.73 Å. From it, that site's other neighbours are 3 N at 3.17 Å.", "Bader_charges_e": ["Se -1.06"], "one_electron_levels_in_the_gap_eV": {"HSE06": ["0.30: filled, 45% on Se, 33% on N, 15% on Zr, 7% on Cl", "0.49 (×2): filled, 55% on Se, 21% on N, 14% on Zr, 10% on Cl"], "r²SCAN+rVV10 with spin–orbit coupling": ["0.16 (×2): filled", "0.35 (×2): filled", "0.45 (×2): filled"]}, "charge_correction_eV": 0.89, "nearest_atoms": ["Se 0.00 0.00 3.19", "Zr 1.76 1.01 1.36", "Zr 0.00 -2.03 1.36", "Zr -1.76 1.01 1.36", "N 1.84 -1.06 0.85", "N 0.00 2.13 0.85", "N -1.84 -1.06 0.85", "Cl -1.82 3.16 3.11", "Cl -3.65 -0.01 3.11", "Cl 1.83 -3.15 3.11", "Cl 3.65 -0.01 3.11", "Cl 1.81 3.17 3.11", "Cl -1.83 -3.15 3.11"]}], "run_times": ["r²SCAN+rVV10 single point in our DFT code (72 atoms): 18 s on 4 vCPUs (AMD EPYC).", "r²SCAN+rVV10 rough relaxations of the search, up to eight in turn, in our DFT code, 15 runs (72 atoms): 41 to 1,236 s each on 4 vCPUs (AMD EPYC 9755).", "relaxations with a learned potential, and not DFT (72 atoms): 7 s on one shared H100.", "r²SCAN+rVV10 single point in our DFT code, 6 runs (162 atoms): 46 to 267 s each on 16 vCPUs (AMD EPYC, AMD EPYC 9755, Intel Xeon 6975P-C).", "r²SCAN+rVV10 relaxation in our DFT code, 6 runs (162 atoms): 116 to 340 s each on 16 vCPUs (AMD EPYC 9755, Intel Xeon 6975P-C).", "HSE06 single point in our DFT code (162 atoms): 19 s on one H200.", "HSE06 relaxation in our DFT code, 10 runs (162 atoms): 16 to 41 s each on one H100.", "HSE06 search for a lower electronic state in our DFT code, 4 runs (162 atoms): 45 to 61 s each on one H100.", "r²SCAN+rVV10 search for a lower electronic state in our DFT code, 4 runs (162 atoms): 437 to 514 s each on 16 vCPUs (AMD EPYC 9755).", "screened hybrid single point in our DFT code (162 atoms): 34 s on one H200.", "screened hybrid single point with a search for a lower electronic state in our DFT code, 4 runs (162 atoms): 59 to 149 s each on one H100.", "rev-vdW-DF2 single point in our DFT code (162 atoms): 36 s on 16 vCPUs (AMD EPYC).", "rev-vdW-DF2 relaxation with a search for a lower electronic state in our DFT code, 4 runs (162 atoms): 143 to 575 s each on 16 vCPUs (AMD EPYC 9755).", "r²SCAN+rVV10 spin–orbit single point in our DFT code (162 atoms): 17 s on one H200.", "r²SCAN+rVV10 spin–orbit single point with a search for a lower electronic state in our DFT code, 4 runs (162 atoms): 26 to 40 s each on one H100."]}